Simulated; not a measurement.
{"series": "Core levels of the products of the adsorption of compounds of Hf on Si(100)-(2×1), with one Cl on each dimer atom", "what_changes": "the ligands", "about": "These values are gathered from the members' own records, and the series may have further members that aren't given here. A pair of members is compared in the methods that have both. The methods disagree on it if two put it in opposite orders, each by more than any stated margin, and it's otherwise too close to tell if one is within that margin. Signs are counted likewise. A percentage is null where the mean size is within the margin. Agreement between methods doesn't show that they're right.", "quantities": [{"quantity": "Hf 4f7/2 binding energy from the clean face's vacuum level, in eV", "methods_and_checks": ["Plane-wave PAW DFT in VASP 6.6.1, as the difference of total energies with and without a core hole, corrected on a surface for the hole's periodic images. Each functional takes the same structure, which r²SCAN+rVV10 in our DFT code relaxed, mostly from a learned potential's proposal. Each element's binding energies are tied to one measured line, so the functionals' agreement on their size shows little, and it's their changes between members that test them. The runs have a frozen core, and on our test molecules r²SCAN's 2p shifts of Al, Si, P and S were on average 6 to 7% larger than all-electron PySCF's, by up to 0.6 eV, and some metals' were off by as large a share or more. A small shift whose initial- and final-state parts nearly cancel can be off by a larger one. A member with unlike atoms of an element gives the sort that its note names. Unless the quantity names an element, that atom can be of another element from one member to the next, as the one that binds comes first. Outside metals each face has its own zero, its vacuum level, so a change of binding energy between faces includes that of their potentials, and spectra wouldn't show it as it stands. Members can differ in their site and coverage, and their own records have the known errors."], "members": [{"member": "HfF4", "note": "4f7/2 of Hf in F4Hf, bonded to 4 F, and to Cl of the surface; its own record has a doubt; its sort is unchecked against measurements. Its energy was slow to settle, probably as electrons drifted into a level that the hole pulls down, so every functional's value may include some or all of that transfer.", "r²SCAN": 22.95, "HSE06": 23.0, "PBEsol": 22.51}, {"member": "HfBr4", "note": "4f7/2 of Hf in Br3Hf, bonded to 3 Br, and to Cl of the surface; its sort is unchecked against measurements", "r²SCAN": 22.91, "HSE06": 22.92, "PBEsol": 22.49}, {"member": "HfI4", "note": "4f7/2 of Hf in HfI3, bonded to 3 I, and to Cl of the surface; its sort is unchecked against measurements", "r²SCAN": 22.55, "HSE06": 22.6, "PBEsol": 22.17}, {"member": "Hf(OMe)4", "note": "4f7/2 of Hf in C4H12HfO4, bonded to 4 O, and to 2 Cl of the surface; its sort is unchecked against measurements", "r²SCAN": 21.86, "HSE06": 21.88, "PBEsol": 21.44}, {"member": "HfCp2Me2", "note": "4f7/2 of Hf in C11H13Hf, bonded to 11 C, and to Cl of the surface; its sort is unchecked against measurements", "r²SCAN": 20.96, "HSE06": 20.82, "PBEsol": 20.71}, {"member": "Hf(MeCp)2Me(OMe)", "note": "4f7/2 of Hf in C13H17HfO, bonded to O and 10 C, and to Cl of the surface; its sort is unchecked against measurements", "r²SCAN": 21.0, "HSE06": 20.89, "PBEsol": 20.73}], "agreement": {"margin": 0.1, "all methods": {"on_each_member's_sign": {"agree": 6, "disagree": 0}, "on_each_pair's_order": {"agree": 13, "disagree": 0, "too_close_to_tell": 2}}, "HSE06 against r²SCAN": {"on_each_member's_sign": {"agree": 6, "disagree": 0}, "on_each_pair's_order": {"agree": 13, "disagree": 0, "too_close_to_tell": 2}, "mean_difference": -0.02, "mean_absolute_difference_as_percent_of_the_mean_size": 0.3, "mean_absolute_difference_in_changes_between_members_as_percent_of_their_mean_size": 8.8}, "PBEsol against r²SCAN": {"on_each_member's_sign": {"agree": 6, "disagree": 0}, "on_each_pair's_order": {"agree": 13, "disagree": 0, "too_close_to_tell": 2}, "mean_difference": -0.363, "mean_absolute_difference_as_percent_of_the_mean_size": 1.6, "mean_absolute_difference_in_changes_between_members_as_percent_of_their_mean_size": 8.8}}}, {"quantity": "shift of the named atom's line from the free molecule's, in eV", "methods_and_checks": ["Plane-wave PAW DFT in VASP 6.6.1, as the difference of total energies with and without a core hole, corrected on a surface for the hole's periodic images. Each functional takes the same structure, which r²SCAN+rVV10 in our DFT code relaxed, mostly from a learned potential's proposal. Each element's binding energies are tied to one measured line, so the functionals' agreement on their size shows little, and it's their changes between members that test them. The runs have a frozen core, and on our test molecules r²SCAN's 2p shifts of Al, Si, P and S were on average 6 to 7% larger than all-electron PySCF's, by up to 0.6 eV, and some metals' were off by as large a share or more. A small shift whose initial- and final-state parts nearly cancel can be off by a larger one. A member with unlike atoms of an element gives the sort that its note names. Unless the quantity names an element, that atom can be of another element from one member to the next, as the one that binds comes first. Outside metals each face has its own zero, its vacuum level, so a change of binding energy between faces includes that of their potentials, and spectra wouldn't show it as it stands. Members can differ in their site and coverage, and their own records have the known errors."], "members": [{"member": "HfF4", "note": "4f7/2 of Hf in F4Hf, bonded to 4 F, and to Cl of the surface; counted from free HfF4's Hf bonded to 4 F; its own record has a doubt; its sort is unchecked against measurements. Its energy was slow to settle, probably as electrons drifted into a level that the hole pulls down, so every functional's value may include some or all of that transfer.", "r²SCAN": -2.26, "HSE06": -2.28, "PBEsol": -2.35}, {"member": "HfBr4", "note": "4f7/2 of Hf in Br3Hf, bonded to 3 Br, and to Cl of the surface; counted from free HfBr4's Hf bonded to 4 Br; its sort is unchecked against measurements", "r²SCAN": -0.97, "HSE06": -0.96, "PBEsol": -1.0}, {"member": "HfI4", "note": "4f7/2 of Hf in HfI3, bonded to 3 I, and to Cl of the surface; counted from free HfI4's Hf bonded to 4 I; its sort is unchecked against measurements", "r²SCAN": -0.74, "HSE06": -0.74, "PBEsol": -0.78}, {"member": "Hf(OMe)4", "note": "4f7/2 of Hf in C4H12HfO4, bonded to 4 O, and to 2 Cl of the surface; counted from free Hf(OMe)4's Hf bonded to 4 O; its sort is unchecked against measurements", "r²SCAN": 0.33, "HSE06": 0.33, "PBEsol": 0.23}, {"member": "HfCp2Me2", "note": "4f7/2 of Hf in C11H13Hf, bonded to 11 C, and to Cl of the surface; counted from free HfCp2Me2's Hf bonded to 12 C; its sort is unchecked against measurements", "r²SCAN": 0.0, "HSE06": 0.03, "PBEsol": -0.08}, {"member": "Hf(MeCp)2Me(OMe)", "note": "4f7/2 of Hf in C13H17HfO, bonded to O and 10 C, and to Cl of the surface; counted from free Hf(MeCp)2Me(OMe)'s Hf bonded to O and 11 C; its sort is unchecked against measurements", "r²SCAN": 0.17, "HSE06": 0.2, "PBEsol": 0.11}], "agreement": {"margin": 0.1, "all methods": {"on_each_member's_sign": {"agree": 5, "disagree": 0, "too_close_to_tell": 1}, "on_each_pair's_order": {"agree": 15, "disagree": 0}}, "HSE06 against r²SCAN": {"on_each_member's_sign": {"agree": 5, "disagree": 0, "too_close_to_tell": 1}, "on_each_pair's_order": {"agree": 15, "disagree": 0}, "mean_difference": 0.00833, "mean_absolute_difference_as_percent_of_the_mean_size": 2.0, "mean_absolute_difference_in_changes_between_members_as_percent_of_their_mean_size": 2.0}, "PBEsol against r²SCAN": {"on_each_member's_sign": {"agree": 5, "disagree": 0, "too_close_to_tell": 1}, "on_each_pair's_order": {"agree": 15, "disagree": 0}, "mean_difference": -0.0667, "mean_absolute_difference_as_percent_of_the_mean_size": 8.9, "mean_absolute_difference_in_changes_between_members_as_percent_of_their_mean_size": 3.0}}}, {"quantity": "shift from the substrate's own line, of a surface atom that the species has changed, in eV", "methods_and_checks": ["Plane-wave PAW DFT in VASP 6.6.1, as the difference of total energies with and without a core hole, corrected on a surface for the hole's periodic images. Each functional takes the same structure, which r²SCAN+rVV10 in our DFT code relaxed, mostly from a learned potential's proposal. Each element's binding energies are tied to one measured line, so the functionals' agreement on their size shows little, and it's their changes between members that test them. The runs have a frozen core, and on our test molecules r²SCAN's 2p shifts of Al, Si, P and S were on average 6 to 7% larger than all-electron PySCF's, by up to 0.6 eV, and some metals' were off by as large a share or more. A small shift whose initial- and final-state parts nearly cancel can be off by a larger one. A member with unlike atoms of an element gives the sort that its note names. Unless the quantity names an element, that atom can be of another element from one member to the next, as the one that binds comes first. Outside metals each face has its own zero, its vacuum level, so a change of binding energy between faces includes that of their potentials, and spectra wouldn't show it as it stands. Members can differ in their site and coverage, and their own records have the known errors."], "members": [{"member": "HfF4", "note": "2p3/2 of surface Si bonded to 3 Si, and to F of the species; its sort is unchecked against measurements", "r²SCAN": 1.29, "HSE06": 1.3, "PBEsol": 1.16}, {"member": "HfBr4", "note": "2p3/2 of surface Si bonded to 3 Si, and to Br of the species; its sort is unchecked against measurements", "r²SCAN": 0.78, "HSE06": 0.79, "PBEsol": 0.69}, {"member": "HfI4", "note": "2p3/2 of surface Si bonded to 3 Si, and to I of the species; its sort is unchecked against measurements", "r²SCAN": 0.63, "HSE06": 0.64, "PBEsol": 0.56}, {"member": "Hf(OMe)4", "note": "2p3/2 of surface Si bonded to 3 Si, and to O of the species; its sort is unchecked against measurements", "r²SCAN": 1.01, "HSE06": 1.03, "PBEsol": 0.9}, {"member": "HfCp2Me2", "note": "2p3/2 of surface Si bonded to 3 Si, and to C of the species; its sort is unchecked against measurements", "r²SCAN": 0.14, "HSE06": 0.14, "PBEsol": 0.11}, {"member": "Hf(MeCp)2Me(OMe)", "note": "2p3/2 of surface Si bonded to 3 Si, and to C of the species; its sort is unchecked against measurements", "r²SCAN": 0.09, "HSE06": 0.07, "PBEsol": 0.07}], "agreement": {"margin": 0.1, "all methods": {"on_each_member's_sign": {"agree": 5, "disagree": 0, "too_close_to_tell": 1}, "on_each_pair's_order": {"agree": 14, "disagree": 0, "too_close_to_tell": 1}}, "HSE06 against r²SCAN": {"on_each_member's_sign": {"agree": 5, "disagree": 0, "too_close_to_tell": 1}, "on_each_pair's_order": {"agree": 14, "disagree": 0, "too_close_to_tell": 1}, "mean_difference": 0.005, "mean_absolute_difference_as_percent_of_the_mean_size": 1.8, "mean_absolute_difference_in_changes_between_members_as_percent_of_their_mean_size": 2.6}, "PBEsol against r²SCAN": {"on_each_member's_sign": {"agree": 5, "disagree": 0, "too_close_to_tell": 1}, "on_each_pair's_order": {"agree": 14, "disagree": 0, "too_close_to_tell": 1}, "mean_difference": -0.075, "mean_absolute_difference_as_percent_of_the_mean_size": 11.4, "mean_absolute_difference_in_changes_between_members_as_percent_of_their_mean_size": 9.2}}}, {"quantity": "O 1s binding energy from the clean face's vacuum level, in eV", "methods_and_checks": ["Plane-wave PAW DFT in VASP 6.6.1, as the difference of total energies with and without a core hole, corrected on a surface for the hole's periodic images. Each functional takes the same structure, which r²SCAN+rVV10 in our DFT code relaxed, mostly from a learned potential's proposal. Each element's binding energies are tied to one measured line, so the functionals' agreement on their size shows little, and it's their changes between members that test them. The runs have a frozen core, and on our test molecules r²SCAN's 2p shifts of Al, Si, P and S were on average 6 to 7% larger than all-electron PySCF's, by up to 0.6 eV, and some metals' were off by as large a share or more. A small shift whose initial- and final-state parts nearly cancel can be off by a larger one. A member with unlike atoms of an element gives the sort that its note names. Unless the quantity names an element, that atom can be of another element from one member to the next, as the one that binds comes first. Outside metals each face has its own zero, its vacuum level, so a change of binding energy between faces includes that of their potentials, and spectra wouldn't show it as it stands. Members can differ in their site and coverage, and their own records have the known errors."], "members": [{"member": "Hf(OMe)4", "note": "1s of O in C4H12HfO4, bonded to C and Hf, and to Si of the surface; its sort is unchecked against measurements", "r²SCAN": 537.91, "HSE06": 537.91, "PBEsol": 537.9}, {"member": "Hf(MeCp)2Me(OMe)", "note": "1s of O in C13H17HfO, bonded to C and Hf; its sort is unchecked against measurements", "r²SCAN": 536.01, "HSE06": 535.93, "PBEsol": 536.16}], "agreement": {"margin": 0.1, "all methods": {"on_each_member's_sign": {"agree": 2, "disagree": 0}, "on_each_pair's_order": {"agree": 1, "disagree": 0}}, "HSE06 against r²SCAN": {"on_each_member's_sign": {"agree": 2, "disagree": 0}, "on_each_pair's_order": {"agree": 1, "disagree": 0}, "mean_difference": -0.04, "mean_absolute_difference_as_percent_of_the_mean_size": 0.0, "mean_absolute_difference_in_changes_between_members_as_percent_of_their_mean_size": 4.2}, "PBEsol against r²SCAN": {"on_each_member's_sign": {"agree": 2, "disagree": 0}, "on_each_pair's_order": {"agree": 1, "disagree": 0}, "mean_difference": 0.07, "mean_absolute_difference_as_percent_of_the_mean_size": 0.0, "mean_absolute_difference_in_changes_between_members_as_percent_of_their_mean_size": 8.4}}}, {"quantity": "C 1s binding energy from the clean face's vacuum level, in eV", "methods_and_checks": ["Plane-wave PAW DFT in VASP 6.6.1, as the difference of total energies with and without a core hole, corrected on a surface for the hole's periodic images. Each functional takes the same structure, which r²SCAN+rVV10 in our DFT code relaxed, mostly from a learned potential's proposal. Each element's binding energies are tied to one measured line, so the functionals' agreement on their size shows little, and it's their changes between members that test them. The runs have a frozen core, and on our test molecules r²SCAN's 2p shifts of Al, Si, P and S were on average 6 to 7% larger than all-electron PySCF's, by up to 0.6 eV, and some metals' were off by as large a share or more. A small shift whose initial- and final-state parts nearly cancel can be off by a larger one. A member with unlike atoms of an element gives the sort that its note names. Unless the quantity names an element, that atom can be of another element from one member to the next, as the one that binds comes first. Outside metals each face has its own zero, its vacuum level, so a change of binding energy between faces includes that of their potentials, and spectra wouldn't show it as it stands. Members can differ in their site and coverage, and their own records have the known errors."], "members": [{"member": "Hf(OMe)4", "note": "1s of C in C4H12HfO4, bonded to 3 H and O; its sort is unchecked against measurements", "r²SCAN": 291.74, "HSE06": 291.75, "PBEsol": 291.67}, {"member": "HfCp2Me2", "note": "1s of C in CH3, bonded to 3 H, and to Si of the surface; its sort is unchecked against measurements", "r²SCAN": 289.05, "HSE06": 289.11, "PBEsol": 289.03}, {"member": "Hf(MeCp)2Me(OMe)", "note": "1s of C in CH3, bonded to 3 H, and to Si of the surface; its sort is unchecked against measurements", "r²SCAN": 288.97, "HSE06": 289.02, "PBEsol": 288.96}], "agreement": {"margin": 0.1, "all methods": {"on_each_member's_sign": {"agree": 3, "disagree": 0}, "on_each_pair's_order": {"agree": 2, "disagree": 0, "too_close_to_tell": 1}}, "HSE06 against r²SCAN": {"on_each_member's_sign": {"agree": 3, "disagree": 0}, "on_each_pair's_order": {"agree": 2, "disagree": 0, "too_close_to_tell": 1}, "mean_difference": 0.04, "mean_absolute_difference_as_percent_of_the_mean_size": 0.0, "mean_absolute_difference_in_changes_between_members_as_percent_of_their_mean_size": 1.8}, "PBEsol against r²SCAN": {"on_each_member's_sign": {"agree": 3, "disagree": 0}, "on_each_pair's_order": {"agree": 2, "disagree": 0, "too_close_to_tell": 1}, "mean_difference": -0.0333, "mean_absolute_difference_as_percent_of_the_mean_size": 0.0, "mean_absolute_difference_in_changes_between_members_as_percent_of_their_mean_size": 2.2}}}]}